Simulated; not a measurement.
{"material": "amorphous SiO₂/largely crystalline HfO₂ with an oxide layer of 75% Po and 25% La", "family": "dipole layers between amorphous silica and largely crystalline hafnia", "design": {"dopant": "La", "codopant": "Po", "share": 75}, "added_cations_1e14_per_cm2": {"La": 1.81, "Po": 5.44}, "method": "Learned potentials made this structure. NEP89 quenched the two films, and PET-MAD relaxed them, and then, with every mass set to 25 u, melted the middle of the stack at 5000 K, held it at 3200 K for 4.5 ps, cooled it to 1400 K in 9 ps and then to 100 K, and relaxed it. r²SCAN at 500 eV (PAW, Γ point, dipole correction) then relaxed it for up to 12 steps, towards 0.12 eV/Å. Atoms tagged 0 stayed where the potentials put them, and those tagged 2 moved as one body. The undoped stacks' and crystalline oxides' values were calculated beforehand in the DFT code, with the same PAW files. A threshold shift is the vacuum step of a blank, which is the same stack with a layer of HfO₂, less this stack's.", "check_against_measurements": "This method missed its check: for six elements, differences between mean shifts were 0.32 V off, where 0.25 was allowed and predicting no change gives 0.44. That supports a large change's direction, and not its size. The other quantities are unchecked. No measured shift was compared for Po.", "limits": "There is no silicon channel, gate metal or fixed charge, and the layer was put at the interface by hand. The potentials have no explicit long-range electrostatics. PET-MAD's energies favour large dipoles more than r²SCAN's do, so it probably exaggerates differences between layers. The slab's free faces can set its gap. The melt's height is fixed by an assumed volume for each oxide, which the added thickness mostly repeats.", "note": "This is one small glass. Its step scatters from glass to glass by 0.6 to 1.2 V, depending on the layer, so only the mean of many is a prediction. A state's shares are as the DFT code divides it among the atoms, and another division would give other shares.", "zero_of_the_shifts": "The blank only adds HfO₂ to HfO₂, which should shift nothing, yet its vacuum step lies 0.26 ± 0.05 V from that of the stack with no layer, for an unknown cause. So the zero of these shifts is unsure by about that much, and those from the blank were mostly more negative than the measured ones.", "threshold_shift_of_all_cells_V": {"mean": -0.697, "standard_error": 0.066, "cells": 127, "mean_from_the_stack_with_no_layer": -0.438}, "r2SCAN": {"vacuum_step_hafnia_less_silica_eV": -0.809, "slab_gap_eV": 3.059, "highest_filled_state_shares": {"Si": 0.0, "O": 0.95, "Hf": 0.04, "Po": 0.01, "La": 0.0}, "lowest_empty_state_shares": {"Si": 0.03, "O": 0.47, "Hf": 0.0, "Po": 0.47, "La": 0.03}, "threshold_shift_V": -1.043, "largest_force_left_eV_per_angstrom": 0.105, "dopants": {"La": {"effective_coordination_number": 5.21, "oxygen_bond_angstrom": 2.411, "share_of_its_oxygens_on_Si": 0.27, "share_of_its_oxygens_on_Hf": 0.64}, "Po": {"effective_coordination_number": 3.67, "oxygen_bond_angstrom": 2.091, "share_of_its_oxygens_on_Si": 0.3, "share_of_its_oxygens_on_Hf": 0.55}}, "Si_O_Si_bridges": 44, "oxygens_on_one_Si": 8, "O_O_bonds": 0}, "structure_from_the_learned_potentials": {"cell_angstrom": [10.5, 10.5, 29.0], "elements": "Si Si Si O O O O O Si O O O O O O O O O Si O Si O O O Si O O O O O Si O Si O O Si Si O Si Si Si O O O Si O O O Si O O Si O Si Si O O O O O O O O Si O O O Si Si O Si Si Hf O O Hf Hf O Hf O O O O O O Hf O Hf O Hf Hf O O Hf Hf O O O O Hf O O Hf O O O O Hf Hf Hf O Hf O O O O O Hf O O O O O Hf O Hf Hf O Hf O O O Hf O Hf O O O O O Hf O O O O O O O Po O O O O Po Po Po O O Po O O La La O O Po O", "tags": "10100011001001011011010010101011010110001111011001101101000110010101100012212221222112122222121212221112112111221111212111212122111122222121112111111111111111111111111", "positions_angstrom": [[6.206, 7.904, 10.959], [5.356, 6.507, 5.679], [5.49, 1.629, 9.059], [4.18, 5.397, 5.518], [1.628, 4.806, 5.446], [1.114, 8.47, 7.613], [4.419, 2.345, 10.083], [4.163, 4.146, 17.995], [8.049, 5.33, 5.89], [6.78, 2.412, 8.343], [10.176, 5.401, 14.272], [6.089, 2.103, 5.827], [2.906, 4.525, 7.742], [2.9, 2.63, 12.214], [0.042, 10.028, 5.814], [9.16, 4.265, 11.929], [6.907, 3.884, 10.679], [6.75, 5.894, 5.085], [3.165, 5.556, 8.999], [7.521, 8.875, 10.888], [1.043, 8.726, 6.021], [5.511, 7.968, 9.542], [2.514, 9.02, 5.461], [9.442, 9.755, 8.147], [0.22, 1.649, 9.455], [4.476, 9.098, 7.365], [6.29, 6.352, 11.423], [7.927, 3.803, 6.399], [5.427, 9.011, 11.908], [8.487, 1.21, 6.596], [8.563, 3.866, 10.45], [1.721, 2.118, 9.92], [0.017, 8.71, 8.771], [9.346, 9.533, 12.765], [3.513, 2.834, 5.805], [3.058, 1.806, 10.821], [10.306, 0.144, 12.122], [0.571, 7.324, 5.36], [4.574, 1.642, 6.178], [4.758, 7.742, 8.199], [3.834, 3.46, 13.288], [7.022, 0.582, 12.602], [6.136, 0.452, 9.984], [4.631, 5.565, 15.518], [0.358, 5.767, 5.799], [9.45, 2.661, 9.79], [0.974, 8.58, 10.08], [5.62, 6.753, 7.261], [9.351, 6.058, 8.325], [1.977, 5.89, 10.082], [8.836, 5.076, 9.452], [4.083, 9.208, 5.784], [4.539, 5.123, 9.818], [1.516, 7.264, 10.889], [9.804, 0.37, 7.018], [9.578, 7.43, 9.083], [4.896, 7.964, 5.06], [0.142, 5.61, 7.42], [4.504, 1.344, 7.783], [3.118, 7.785, 16.022], [2.778, 8.017, 11.63], [0.369, 1.413, 7.723], [4.37, 0.25, 5.36], [5.62, 4.87, 11.022], [9.456, 5.36, 5.064], [3.29, 0.215, 11.147], [3.315, 7.041, 8.365], [2.766, 9.572, 12.198], [6.576, 10.202, 11.377], [8.207, 6.273, 7.211], [3.06, 4.377, 6.119], [7.349, 2.369, 6.807], [9.633, 8.675, 17.716], [10.014, 5.306, 23.884], [6.518, 8.113, 23.94], [8.29, 0.189, 19.817], [1.268, 9.264, 23.509], [10.016, 0.056, 23.885], [8.265, 4.014, 23.513], [9.036, 2.849, 15.106], [1.266, 7.795, 22.118], [1.264, 5.27, 21.926], [3.015, 5.307, 23.88], [4.914, 6.547, 18.196], [6.191, 7.874, 15.087], [3.016, 1.431, 22.41], [8.475, 10.279, 17.854], [8.268, 9.264, 23.513], [6.513, 2.864, 23.94], [6.515, 1.428, 22.415], [1.266, 4.015, 23.508], [8.264, 2.543, 22.127], [6.317, 6.597, 20.343], [3.017, 6.681, 22.41], [3.06, 2.492, 18.737], [4.774, 0.02, 21.927], [6.598, 1.291, 20.295], [3.017, 8.117, 23.935], [4.771, 5.271, 21.928], [4.766, 4.014, 23.51], [0.472, 6.734, 11.978], [3.065, 6.566, 20.157], [2.871, 4.609, 16.382], [8.267, 7.794, 22.124], [1.277, 8.786, 17.943], [4.884, 9.016, 18.246], [8.265, 5.267, 21.93], [4.805, 1.538, 16.201], [1.229, 10.263, 19.723], [3.139, 7.804, 18.302], [4.769, 7.795, 22.122], [10.014, 1.428, 22.413], [3.036, 1.177, 20.294], [0.655, 1.486, 15.392], [10.371, 0.378, 10.45], [3.164, 3.939, 20.217], [8.265, 0.018, 21.93], [4.866, 5.136, 19.703], [6.515, 5.305, 23.887], [0.869, 4.024, 16.069], [9.943, 9.232, 19.745], [6.722, 1.017, 15.339], [1.264, 0.02, 21.926], [0.178, 2.499, 17.179], [10.019, 8.116, 23.936], [4.861, 10.438, 19.754], [4.77, 9.264, 23.511], [1.264, 2.543, 22.119], [1.561, 5.175, 19.694], [8.981, 3.11, 18.0], [6.395, 3.414, 16.018], [7.293, 5.176, 14.191], [6.517, 6.678, 22.414], [4.767, 2.545, 22.121], [10.015, 6.679, 22.412], [6.516, 0.054, 23.889], [3.017, 0.057, 23.879], [8.113, 7.384, 17.746], [3.014, 2.867, 23.934], [6.691, 9.321, 19.992], [6.452, 7.778, 18.777], [6.695, 4.306, 19.228], [10.016, 2.866, 23.937], [9.891, 9.04, 15.784], [1.24, 3.519, 18.594], [1.298, 10.141, 12.639], [3.408, 9.425, 13.685], [10.029, 5.538, 19.833], [9.166, 6.166, 12.829], [3.064, 2.597, 16.55], [2.101, 5.97, 17.847], [4.758, 2.454, 14.171], [4.858, 4.368, 12.358], [6.603, 5.472, 16.067], [0.325, 3.112, 14.073], [8.586, 3.938, 19.834], [4.742, 1.333, 18.266], [1.355, 1.028, 18.129], [4.301, 7.535, 14.407], [9.964, 1.293, 20.303], [3.833, 10.481, 15.994], [7.953, 9.654, 14.565], [1.711, 9.898, 15.55], [2.824, 4.275, 14.246], [2.993, 9.24, 19.815], [7.137, 2.691, 14.17], [9.987, 1.607, 12.734]]}, "structure_after_r2SCAN": {"cell_angstrom": [10.5, 10.5, 29.0], "elements": "Si Si Si O O O O O Si O O O O O O O O O Si O Si O O O Si O O O O O Si O Si O O Si Si O Si Si Si O O O Si O O O Si O O Si O Si Si O O O O O O O O Si O O O Si Si O Si Si Hf O O Hf Hf O Hf O O O O O O Hf O Hf O Hf Hf O O Hf Hf O O O O Hf O O Hf O O O O Hf Hf Hf O Hf O O O O O Hf O O O O O Hf O Hf Hf O Hf O O O Hf O Hf O O O O O Hf O O O O O O O Po O O O O Po Po Po O O Po O O La La O O Po O", "tags": "10100011001001011011010010101011010110001111011001101101000110010101100012212221222112122222121212221112112111221111212111212122111122222121112111111111111111111111111", "positions_angstrom": [[6.432, 7.96, 10.798], [5.356, 6.507, 5.679], [5.507, 1.631, 9.036], [4.18, 5.397, 5.518], [1.628, 4.806, 5.446], [1.114, 8.47, 7.613], [4.482, 2.426, 10.033], [4.686, 4.404, 17.629], [8.049, 5.33, 5.89], [6.78, 2.412, 8.343], [10.304, 5.561, 14.208], [6.089, 2.103, 5.827], [2.906, 4.525, 7.742], [2.995, 2.682, 12.125], [0.042, 10.028, 5.814], [9.263, 4.297, 11.91], [7.01, 3.85, 10.65], [6.75, 5.894, 5.085], [3.248, 5.544, 8.975], [7.699, 8.963, 10.558], [1.043, 8.726, 6.021], [5.441, 8.044, 9.565], [2.514, 9.02, 5.461], [9.442, 9.755, 8.147], [0.288, 1.672, 9.417], [4.476, 9.098, 7.365], [6.567, 6.387, 11.172], [7.927, 3.803, 6.399], [5.804, 9.002, 11.924], [8.487, 1.21, 6.596], [8.661, 3.862, 10.448], [1.774, 2.199, 9.849], [0.017, 8.71, 8.771], [9.485, 9.475, 12.621], [3.513, 2.834, 5.805], [3.115, 1.863, 10.726], [10.419, 0.16, 12.057], [0.571, 7.324, 5.36], [4.574, 1.642, 6.178], [4.758, 7.742, 8.199], [4.013, 3.565, 13.083], [7.338, 0.726, 12.356], [6.132, 0.445, 9.933], [4.957, 5.778, 15.215], [0.358, 5.767, 5.799], [9.515, 2.652, 9.783], [1.013, 8.545, 10.05], [5.62, 6.753, 7.261], [9.351, 6.058, 8.325], [2.124, 5.839, 10.117], [8.882, 5.062, 9.44], [4.083, 9.208, 5.784], [4.716, 5.16, 9.64], [1.642, 7.258, 10.845], [9.804, 0.37, 7.018], [9.573, 7.431, 9.076], [4.896, 7.964, 5.06], [0.142, 5.61, 7.42], [4.504, 1.344, 7.783], [3.607, 8.047, 15.796], [2.909, 8.066, 11.522], [0.369, 1.413, 7.723], [4.37, 0.25, 5.36], [5.786, 4.942, 10.856], [9.456, 5.36, 5.064], [3.328, 0.258, 10.952], [3.315, 7.041, 8.365], [2.87, 9.629, 12.044], [6.818, 10.246, 11.251], [8.207, 6.273, 7.211], [3.06, 4.377, 6.119], [7.349, 2.369, 6.807], [10.237, 8.748, 17.482], [10.641, 5.565, 23.522], [7.144, 8.372, 23.578], [8.894, 0.436, 19.453], [1.894, 9.523, 23.146], [10.643, 0.315, 23.523], [8.891, 4.273, 23.151], [9.196, 3.089, 14.843], [1.893, 8.054, 21.756], [1.891, 5.529, 21.564], [3.641, 5.566, 23.518], [5.522, 6.792, 17.817], [6.631, 8.178, 14.95], [3.643, 1.69, 22.048], [9.063, 10.378, 17.494], [8.894, 9.522, 23.151], [7.139, 3.123, 23.578], [7.142, 1.686, 22.053], [1.892, 4.274, 23.146], [8.89, 2.802, 21.764], [6.923, 6.832, 19.977], [3.643, 6.94, 22.048], [3.636, 2.733, 18.448], [5.401, 0.279, 21.565], [7.236, 1.567, 19.924], [3.643, 8.376, 23.573], [5.398, 5.53, 21.566], [5.393, 4.273, 23.148], [0.615, 6.705, 11.926], [3.68, 6.8, 19.796], [3.232, 4.804, 16.106], [8.893, 8.052, 21.762], [1.853, 8.988, 17.702], [5.487, 9.268, 17.913], [8.892, 5.526, 21.568], [5.22, 1.736, 15.884], [1.827, 10.446, 19.427], [3.742, 8.052, 17.972], [5.395, 8.054, 21.76], [10.64, 1.687, 22.051], [3.643, 1.404, 19.964], [0.886, 1.67, 15.233], [10.492, 0.383, 10.388], [3.76, 4.189, 19.897], [8.892, 0.277, 21.568], [5.426, 5.4, 19.347], [7.142, 5.564, 23.525], [1.185, 4.175, 15.857], [10.508, 9.436, 19.457], [7.082, 1.186, 15.029], [1.891, 0.279, 21.564], [0.702, 2.619, 17.054], [10.646, 8.375, 23.574], [5.463, 10.678, 19.408], [5.396, 9.523, 23.149], [1.89, 2.802, 21.757], [2.129, 5.418, 19.382], [9.465, 3.167, 17.798], [6.662, 3.541, 15.667], [7.466, 5.377, 13.909], [7.144, 6.937, 22.052], [5.393, 2.804, 21.759], [10.642, 6.938, 22.05], [7.143, 0.313, 23.527], [3.644, 0.316, 23.517], [8.68, 7.508, 17.423], [3.64, 3.126, 23.572], [7.302, 9.576, 19.647], [7.052, 8.029, 18.432], [7.246, 4.591, 18.748], [10.643, 3.125, 23.575], [10.479, 9.107, 15.561], [1.813, 3.751, 18.314], [1.426, 10.176, 12.56], [3.668, 9.586, 13.444], [10.604, 5.782, 19.463], [9.289, 6.262, 12.745], [3.473, 2.79, 16.283], [2.61, 6.217, 17.535], [5.014, 2.562, 13.864], [4.952, 4.544, 12.164], [6.879, 5.526, 15.849], [0.501, 3.322, 13.96], [9.078, 4.228, 19.493], [5.296, 1.584, 17.937], [1.976, 1.194, 17.84], [4.792, 7.827, 14.204], [10.598, 1.518, 19.923], [4.342, 10.621, 15.703], [8.446, 9.842, 14.609], [2.172, 10.151, 15.356], [3.054, 4.431, 14.035], [3.62, 9.473, 19.495], [7.43, 2.797, 13.807], [10.086, 1.58, 12.742]]}, "run_times": ["melt and quench of 2 cells with the learned potential PET-MAD, 64 runs (167 atoms): 2,121 to 5,614 s each on 4 vCPUs (AMD EPYC, Intel Xeon).", "r²SCAN relaxation, 128 runs (167 atoms): 525 to 2,650 s each on 16 vCPUs (AMD EPYC, Intel Xeon).", "HSE06 single point, 4 runs (167 atoms): 605 to 1,013 s each on 16 vCPUs (AMD EPYC)."]}